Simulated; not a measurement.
{"formula": "Hg2OCl", "space_group": "C2/c", "property": "Seebeck coefficient against doping and temperature", "of": {"carriers": "holes"}, "method": {"name": "Boltzmann equation at a constant relaxation time, on HSE06's bands with spin–orbit coupling, as our own script fitted them to its levels and r²SCAN's", "program": "The DFT code and BoltzTraP2 26.3.1", "known_error": "In our only tests with gaps over 1 eV in r²SCAN, on three oxides and TiCoSb, whose gaps reach 2.2 eV, it fell short of all 14 measured coefficients, typically by a third. Our checks add no k-points between the lines that a note describes, so a value can occasionally be off by several times what they show, above all where many bands cross near an edge, as in a supercell."}, "notes": ["Each mass is that of one parabolic band with as many holes and the same conductivity or Seebeck coefficient.", "The values without an axis are for grains of all orientations side by side. In so low a symmetry the axes are the conductivity's principal ones, which are found anew at each doping and temperature.", "While one sign of carrier conducts, the coefficient depends on how the relaxation time changes with energy, and not on its length. The second set of values has scattering in proportion to the density of states, which in doped crystals missed measurements by more, nearly always falling short, and sometimes had the wrong sign.", "The highest power factor is sought among the dopings of 10¹⁷ to 10²¹ per cm³ that give the coefficient the carriers' own sign, and leave the Fermi level within 0.5 eV of the gap.", "Doping only moves the Fermi level in the static crystal's bands, which is crude at 10²¹ per cm³. Phonon drag and polarons are left out, and whether the crystal can be so doped or so heated isn't calculated.", "The remaining notes are on the crystal's structure and ground state.", "The gap in r²SCAN is typically 20 to 30% too narrow, by our tests."], "caution": "The crystal's structure or ground state is in some doubt; see the notes after the results.", "structure": {"cell": {"a": 12.034, "b": 5.957, "c": 9.612, "beta": 105.44}, "sites": [["Hg", "4c", 0.25, 0.25, 0], ["Hg", "4e", 0, 0.5907, 0.25], ["Hg", "8f", 0.0493, 0.1928, 0.3956], ["O", "8f", 0.0792, 0.1769, 0.9385], ["Cl", "8f", 0.1924, 0.2882, 0.6435]], "relaxed_in": "r²SCAN", "starting_structure": "a measured one from the Crystallography Open Database"}, "values": {"net_doping_per_cm3": [1e+18, 1e+19, 1e+20, 1e+21], "seebeck_coefficient_microvolt_per_K": {"300 K": [587, 390, 207, 74], "600 K": [690, 492, 297, 119], "900 K": [737, 538, 341, 151]}, "seebeck_coefficient_with_scattering_by_density_of_states_microvolt_per_K": {"300 K": [514, 317, 135, 35], "600 K": [620, 422, 230, 83], "900 K": [682, 484, 288, 116]}, "seebeck_coefficient_by_axis_microvolt_per_K": {"best conducting": {"300 K": [592, 396, 214, 74], "600 K": [690, 492, 297, 110], "900 K": [727, 529, 331, 135]}, "second": {"300 K": [586, 389, 205, 77], "600 K": [692, 494, 300, 128], "900 K": [743, 545, 348, 160]}, "third": {"300 K": [577, 380, 195, 67], "600 K": [684, 486, 292, 123], "900 K": [744, 546, 350, 170]}}, "conductivity_over_relaxation_time_1e18_per_ohm_m_s": {"300 K": [0.023, 0.23, 2.2, 18], "600 K": [0.019, 0.19, 1.8, 15], "900 K": [0.016, 0.16, 1.5, 13]}, "conductivity_over_relaxation_time_by_axis_1e18_per_ohm_m_s": {"best conducting": {"300 K": [0.03, 0.3, 2.9, 25], "600 K": [0.025, 0.25, 2.4, 20], "900 K": [0.02, 0.2, 2.0, 17]}, "second": {"300 K": [0.028, 0.28, 2.7, 20], "600 K": [0.022, 0.22, 2.2, 18], "900 K": [0.019, 0.19, 1.9, 17]}, "third": {"300 K": [0.012, 0.12, 1.2, 7.6], "600 K": [0.0092, 0.091, 0.88, 6.9], "900 K": [0.0076, 0.076, 0.74, 6.5]}}, "fermi_level_below_the_valence_band_top_eV": {"300 K": [-0.11, -0.05, 0.02, 0.14], "600 K": [-0.29, -0.17, -0.04, 0.12], "900 K": [-0.49, -0.31, -0.13, 0.09]}, "conductivity_mass_in_electron_masses": {"300 K": [1.2, 1.2, 1.3, 1.6], "600 K": [1.5, 1.5, 1.5, 1.8], "900 K": [1.8, 1.8, 1.8, 2.1]}, "seebeck_mass_in_electron_masses": {"300 K": [2.1, 2.1, 2.2, 2.6], "600 K": [2.3, 2.3, 2.3, 2.2], "900 K": [2.2, 2.2, 2.2, 2.1]}, "highest_power_factor_over_relaxation_time_1e10_W_per_m_K2_s": {"300 K": 12, "600 K": 24, "900 K": 31}, "doping_at_that_power_factor_per_cm3": {"300 K": 4e+20, "600 K": 5e+20, "900 K": 7e+20}, "seebeck_coefficient_at_that_power_factor_microvolt_per_K": {"300 K": 120, "600 K": 167, "900 K": 179}, "gap_of_these_bands_eV": 2.79}, "ground_state": {"method": "r²SCAN", "program": "dft", "energy_above_hull_meV_per_atom": 4, "magnetic_order": "none"}, "notes_on_the_results": {"notes": ["The bands are r²SCAN's, corrected by a fit to HSE06's own levels at 36 k-points. Near the edges the fit misses a point that is left out of it by about 8 meV, on average.", "The bands have a gap of 2.79 eV, against a gap of 2.08 eV in r²SCAN with spin–orbit coupling.", "Within 0.3 eV of their top, the valence bands have maxima at a point near k = (0.01, 0.6, 0) (2 valleys) and at the zone-boundary point k = (1, 0, −0.5) (one valley, 0.18 eV lower). Here k is in the reciprocal axes of the conventional cell. Valleys with a barrier of under 15 meV between them count as one. Where two bands cross, the interpolation can make the crossing look like a valley.", "The sums count the calculated bands' states within 1.2 eV of the band edges, with BoltzTraP2's limit on the Fermi function's argument (fd._FD_XMAX) set to 60. For the second set, our script finds the mean squared velocity at each energy in bins of 0.005 meV, on up to eight randomly shifted k-meshes.", "BoltzTraP2 interpolated the bands from 2,134 k-points that symmetry leaves distinct, and misses further points near the edges by about 1 meV. The crystal's lattice planes lie up to 9.3 Å apart, so each k-point near a band edge was put on a line of 16 across the zone, at right angles to those planes. As a check, the sums were repeated with lines of half as many, and with a Fourier series that is smoother from one line to the next, each time with other random shifts. That changes the given tables of Seebeck coefficients and conductivities by 2% or less, with a coefficient's size taken as at least 86 μV/K and at most 500.", "The remaining notes are on the crystal's structure and ground state.", "Only estimates put some other structures of this formula higher, so one may still be lower. They rest partly on a stored DFT result in the DFT code's r²SCAN+rVV10, shifted by a fit to the scale of the DFT code's r²SCAN, and partly on a structure that a learned potential relaxed, and DFT didn't."]}, "run_times": {"this_property": ["r²SCAN+SOC single point with band energies, 13 runs (16 atoms, 30 k-points): from 11 s (bands at 12 k-points) to 81 s (bands at 65 k-points) on 16 vCPUs, summing to 9.8 min.", "Gaussian-process model of a hybrid's correction to the bands, 3 runs: 3 to 4 s each on 4 vCPUs (AMD EPYC), summing to 11 s.", "HSE06+SOC single point with band energies, 5 runs (16 atoms, 15 k-points, bands at 6 k-points, light settings): 1.9 to 2.2 min each on 32 vCPUs (Intel Xeon), summing to 10 min.", "r²SCAN+SOC single point with band energies, 22 runs (16 atoms, 30 k-points): from 35 s (bands at 73 k-points) to 4.0 min (bands at 74 k-points) on 16 vCPUs (Intel Xeon), summing to 39 min.", "BoltzTraP2, band interpolation and Boltzmann transport, 3 runs (16 atoms, 12 bands): from 44 s (1,160 irreducible k-points) to 76 s (2,134 irreducible k-points) on 4 vCPUs, summing to 3.2 min.", "BoltzTraP2, band interpolation and search for valleys (16 atoms, 12 bands, 522 irreducible k-points): 17 s on 4 vCPUs (AMD EPYC).", "Together these used 19 vCPU-hours."]}}